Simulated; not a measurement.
{"formula": "LaLuO3", "space_group": "R-3c", "property": "effective masses", "method": {"name": "r²SCAN without spin–orbit coupling or phonons, as the bare bands' conductivity masses, averaged over each edge's carriers at 300 K", "program": "The DFT code and BoltzTraP2 26.3.1"}, "notes": ["A carrier's mass is the harmonic mean over directions.", "The distance to the next band is the least at one k-point, among the states within 0.1 eV of the edge.", "r²SCAN puts lutetium's filled 4f level too high, so it may form the valence top here or mix into it, where a real crystal's doesn't.", "Coordinates of k are in the reciprocal axes of the conventional cell.", "The remaining notes are on the crystal's structure and ground state.", "The gap in r²SCAN is typically 20 to 30% too narrow, by our tests."], "caution": "Some of these results are doubtful; see the notes after them.", "structure": {"cell": {"a": 5.962, "c": 14.367}, "sites": [["La", "6a", 0, 0, 0.25], ["Lu", "6b", 0, 0, 0], ["O", "18e", 0.3905, 0, 0.25]], "relaxed_in": "r²SCAN", "starting_structure": "a calculated one from the Open Quantum Materials Database"}, "values": {"electron_mass_mₑ": 8.1, "electron_masses_by_direction_mₑ": {"in the ab plane": 11, "along c": 5.2}, "electron_density_of_states_mass_mₑ": 17, "effective_density_of_conduction_states_at_300_K_per_cm3": 1.8e+21, "conduction_bottom_at": "Γ", "distance_to_the_next_conduction_band_eV": 0.03, "hole_mass_mₑ": 1.2, "hole_masses_by_direction_mₑ": {"in the ab plane": 1.5, "along c": 0.91}, "hole_density_of_states_mass_mₑ": 1.1, "effective_density_of_valence_states_at_300_K_per_cm3": 3e+19, "valence_top_at": "Γ", "distance_to_the_next_valence_band_eV": 0.32}, "ground_state": {"method": "r²SCAN", "program": "dft", "energy_above_hull_meV_per_atom": 45, "magnetic_order": "none"}, "notes_on_the_results": {"notes": ["With spin–orbit coupling the conduction bottom is at a point near k = (0, 0, 0.25), so the electrons' masses may differ from these.", "The remaining notes are on the crystal's structure and ground state.", "The crystal lies 45 meV per atom above another structure of this formula, one from the Materials Project in space group Pnma."], "on_the_method": {"known_error": "We have no test on bands as narrow as its electrons', whose masses depend strongly on the functional, and whose real carriers often hop as small polarons, while in our tests the holes' masses of nine semiconductors were 13% off HSE06's."}}, "run_times": {"this_property": ["r²SCAN single point with band energies, 3 runs (10 atoms, 4×4×4 k-mesh): from 6 s (bands at 1 k-point) to 16 s (bands at 138 k-points) on 4 vCPUs (AMD EPYC), summing to 32 s.", "r²SCAN single point with band energies, 3 runs (10 atoms, 4×4×4 k-mesh): from 10 s (bands at 268 k-points) to 10 s (bands at 320 k-points) on 16 vCPUs, summing to 30 s.", "BoltzTraP2, band interpolation and Boltzmann transport (10 atoms, 12 bands, 426 irreducible k-points): 10 s on 4 vCPUs (Intel Xeon).", "Together these used 11 vCPU-minutes."]}}